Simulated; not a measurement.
{"formula": "Pb4PoS3", "space_group": "Amm2", "property": "refractive index and optical absorption", "method": {"name": "r²SCAN+rVV10 by independent particles, moved to HSE06's gap, without excitons, local fields, phonons or spin–orbit coupling", "program": "dft", "known_error": "In our test on PbTe, whose gap spin–orbit coupling nearly closes, this method falsely made it a solar cell of 28% efficiency."}, "notes": ["If p, d or f levels of Pb and Po form a band edge, spin–orbit coupling mixes them, which can brighten a weak or forbidden transition, though not one that parity forbids.", "The onsets share the error of HSE06's gap. In our tests on 56 compounds of Tl, Pb or Bi, HSE06 without spin–orbit coupling missed the measured gap by 0.5 eV on average, and was usually too wide.", "Coordinates of k are in the reciprocal axes of the conventional cell.", "The remaining notes are on the crystal's structure and ground state.", "Nearly all the compounds of Po from which the hull is built are copies of like elements' compounds, so a missing competing phase is likelier than usual.", "Without spin–orbit coupling, the gap in r²SCAN+rVV10 of a compound of Pb, Bi or Po can be far wider than the real one, as it is in PbTe and Bi₂Te₃.", "With spin–orbit coupling a gap in r²SCAN+rVV10 is usually too narrow, so it needn't be nearer the real one than the gap without."], "caution": "Some of these results are doubtful; see the notes after them.", "values": {"refractive_index_at_long_wavelengths": 4.03, "electronic_permittivity": 16.2, "refractive_index_at_589_nm": 5.35, "refractive_index_at_589_nm_by_polarisation": {"along a": 5.55, "along b": 5.35, "along c": 5.13}, "birefringence_at_long_wavelengths": 0.064, "birefringence_at_589_nm": 0.422, "abbe_number": null, "onset_of_direct_absorption_at_1_per_μm_eV": 1.08, "onset_above_band_gap_eV": 0.37, "onset_of_direct_absorption_at_10_per_μm_eV": 1.77, "direct_absorption_at_589_nm_per_μm": 26, "efficiency_of_an_ideal_solar_cell_0.5_μm_thick_by_direct_absorption_percent": 18.1}, "structure": {"cell": {"a": 4.32, "b": 12.251, "c": 8.76}, "sites": [["Pb", "2a", 0, 0, 0], ["Pb", "2a", 0, 0, 0.4579], ["Pb", "4e", 0.5, 0.2405, 0.2066], ["Po", "2b", 0.5, 0, 0.7352], ["S", "2b", 0.5, 0, 0.2356], ["S", "4d", 0, 0.2493, 0.9899]], "relaxed_in": "r²SCAN+rVV10", "starting_structure": "a guess, made by putting other elements into another crystal's structure, with its cell estimated from like compounds, by learned potentials and a fit to DFT's volumes"}, "ground_state": {"method": "r²SCAN+rVV10", "program": "dft", "energy_above_hull_meV_per_atom": 56, "magnetic_order": "none"}, "notes_on_the_results": {"notes": ["Spin–orbit coupling takes much of HSE06's gap, so this spectrum, which lacks it, may be far from the real one.", "Every transition is moved up by 0.20 eV, which makes the least direct gap 0.78 eV, as in HSE06. The band gap in HSE06 is 0.71 eV, and without phonons nothing is absorbed between the two.", "The transition across r²SCAN+rVV10's least direct gap, at the zone-boundary point k = (0.5, 1, 0), is weak: its Kane energy 2|p|²/m is 0.28 eV, as a mean over polarisations (0.13 along a, 0.72 along b and 0.00 along c). That is summed over the 2 transitions within about 0.03 eV of the lowest. The first transition at that point whose mean Kane energy is 1 eV or more lies 0.15 eV higher.", "The polarisations' onsets lie close together: their spread, from where one reaches 1 per μm to where all do, is 0.07 eV.", "Up to 8 eV, the mean ε₂, smoothed by 0.1 eV, has a peak of 32 at 3.0 eV.", "Light of 589 nm lies above the direct gap, so the index there is the real part of a complex one, which we haven't tested and which can change fast with the wavelength. The mean index rises by 0.2208 from 656 to 486 nm, for an Abbe number of 19.7, which doesn't count, since the crystal absorbs at or near those wavelengths.", "Sunlight (AM1.5G) offers 60.2 mA/cm² above the band gap of 0.71 eV, of which a film 500 nm thick on a mirror, with no reflection at its front, absorbs 46.1 by direct transitions. With only the radiative loss of a perfect absorber with that gap, a film's efficiency would be 18.1%.", "Spin–orbit coupling, which is left out, leaves little or no band gap, and may move the onsets too. A solar cell's efficiency could be far from this one."]}, "run_times": {"this_property": ["HSE06 single point with band energies (8 atoms, 105 k-points, bands at 4 k-points): 74 s on 16 vCPUs (Intel Xeon).", "r²SCAN+rVV10 single point with independent-particle optics, 2 runs (8 atoms, 128 k-points): 51 s (1 k-point for the optics, 14 empty bands) and 16 min (42 empty bands, k·p interpolation between the k-points) on 4 vCPUs (Intel Xeon).", "Together these used 87 vCPU-minutes."]}}